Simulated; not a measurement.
{"formula": "CsPbBr3", "space_group": "P4/mbm", "property": "band gap", "method": {"name": "HSE06, without phonons or spin–orbit coupling, but for the values that name the coupling", "program": "dft", "known_error": "In our tests on 56 compounds of Tl, Pb or Bi, HSE06 without spin–orbit coupling missed the measured gap by 0.5 eV on average, and was usually too wide."}, "notes": ["The change that spin–orbit coupling makes to the gap is from HSE06 made self-consistent with it.", "If this is a halide perovskite, its gap with the coupling is far too narrow: in our tests by 0.5 eV with germanium, and in static cubic cells by 1.1 to 2.1 with tin and 1.5 with lead."], "caution": "The crystal's structure or ground state is in some doubt; see the notes after the results.", "structure": {"cell": {"a": 8.115, "c": 5.999}, "sites": [["Cs", "2c", 0, 0.5, 0.5], ["Pb", "2a", 0, 0, 0], ["Br", "2b", 0, 0, 0.5], ["Br", "4g", 0.1837, 0.6837, 0]], "relaxed_in": "r²SCAN+rVV10", "starting_structure": "a calculated one from the Materials Cloud three-dimensional crystals database, as copied in the data set Massive Atomic Diversity"}, "values": {"band_gap_eV": 2.37, "gap_type": "direct", "valence_top_at": "Z", "conduction_bottom_at": "Z", "least_direct_gap_eV": 2.37, "band_gap_with_spin_orbit_eV": 1.34, "least_direct_gap_with_spin_orbit_eV": 1.34}, "ground_state": {"method": "r²SCAN+rVV10", "program": "dft", "energy_above_hull_meV_per_atom": 19, "band_gap_eV": 2.09, "band_gap_with_spin_orbit_eV": 1.08, "magnetic_order": "none"}, "notes_on_the_results": {"notes": ["The remaining notes are on the crystal's structure and ground state.", "The crystal lies 19 meV per atom above another structure of this formula, one from the Materials Project in space group Pnma."]}, "run_times": {"this_property": ["HSE06 single point with band energies (10 atoms, 36 k-points, bands at 2 k-points): 17 s on 16 vCPUs (AMD EPYC).", "HSE06 single point (10 atoms, 8 k-points): 7 s on 16 vCPUs (AMD EPYC).", "HSE06+SOC single point (10 atoms, 8 k-points): 29 s on 16 vCPUs (AMD EPYC).", "Together these used 14 vCPU-minutes."]}}